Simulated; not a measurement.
{"formula": "AgCu2SiF8", "space_group": "P-1", "property": "magnetic ordering temperature, exchange couplings and magnons", "method": {"name": "r²SCAN+U (U = 3 eV on Cu) fit to collinear orders' energies, with a classical Monte Carlo", "program": "The DFT code and UppASD 6.0.2", "known_error": "Our tests had too few crystals with such spins to give its error."}, "notes": ["These values belong to the calculated collinear order, which may well not be the real one, and another order would have others.", "The couplings are from the energies of collinear orders, with the relaxed crystal held. 23 runs were made, in cells of up to 24 atoms. The k-meshes have 140 to 280 points.", "The Curie–Weiss temperature is much rougher than an ordering temperature, and can have the wrong sign where couplings compete.", "With the same couplings, quantum spins S would have mean-field and Curie–Weiss temperatures (S + 1)/S times as large as these classical ones.", "With a U the couplings and magnons may still be too strong. Classical spins order too low, which can hide that in the temperature.", "The remaining notes are on the crystal's structure and ground state.", "In our tests on five chlorides and bromides, the gap in r²SCAN with a U was up to 1.5 eV too narrow. We have tested no fluoride, whose gap may be several eV too narrow.", "r²SCAN+U can choose the wrong magnetic order, or give one to a crystal that really has none.", "Where Cu is beyond divalent, the gap and the moments can be false: r²SCAN with a U gave both to LaCuO₃, whose films are paramagnetic metals (Wang et al., arXiv:2504.07369, 2025)."], "caution": "Some of these results are doubtful; see the notes after them.", "values": {"curie_temperature_K": null}, "structure": {"cell": {"a": 4.543, "b": 4.838, "c": 7.018, "alpha": 77.95, "beta": 81.84, "gamma": 82.25}, "sites": [["Ag", "1a", 0, 0, 0], ["Cu", "2i", 0.4165, 0.4803, 0.2262], ["Si", "1b", 0, 0, 0.5], ["F", "2i", 0.1794, 0.8096, 0.6882], ["F", "2i", 0.2477, 0.8479, 0.3375], ["F", "2i", 0.2205, 0.2649, 0.475], ["F", "2i", 0.3484, 0.3034, 0.997]], "relaxed_in": "r²SCAN+U (U = 3 eV on Cu)", "starting_structure": "a calculated one from the Alexandria database"}, "ground_state": {"method": "r²SCAN+U", "program": "dft", "energy_above_hull_meV_per_atom": 94, "magnetic_order": "ferromagnetic", "kind_of_order_is_decided_in_this_method": false}, "notes_on_the_results": {"notes": ["Without a U, this fit gave KCuF₃ five times its measured temperature, so with spins on Cu none of the figures below is given as a value.", "They are fitted to E = −Σ J e·e over pairs of unit vectors, so a positive J favours parallel spins. There are 12 couplings, out to 7.0 Å, which take in those of longer bonds. Of the couplings, 5 are too small to tell from none, and taken as none. The fit has no separate term for 3 bonds within that reach, the shortest at 5.79 Å, so their couplings are either missing or taken in by others. The fit misses the energies by 0.34 meV per spin, where those energies span 39 meV per spin. The spins are Cu 0.5 μB, by the orders' net moments. In this method it is a metal, whose couplings can reach much further than these cells show, so the fit is rougher than an insulator's.", "The chief couplings in meV, each with the first atom's number of such neighbours: Cu–Cu +35.6 (1 at 3.13 Å), −0.45 (2 at 4.84 Å), +0.36 (1 at 5.01 Å), +1.0 (1 at 5.24 Å), +0.6 (1 at 5.42 Å), +1.7 (1 at 5.44 Å), −0.39 (1 at 6.43 Å).", "All of one atom's couplings add up to: Cu +38.0 meV.", "In the model this order is stable against every small turn, so no spiral, canting or other order lies lower.", "In a classical Monte Carlo (UppASD) it orders at 13 K, against 147 K in mean field. Moments this small change their size as they turn, which the model leaves out, so the temperatures may be wrong by a factor of two or more. The Curie–Weiss temperature is +147 K.", "Magnons, by UppASD's linear spin-wave theory without anisotropy: their band is 311 meV wide, and the stiffness D of ħω = Dq² is 43 meV Å², the geometric mean of three principal values that run from 20 to 97. That is an exchange stiffness A of 0.12 pJ/m. The higher magnons would be broadened by the electrons' spin flips. The model holds these small moments at a fixed size, so its magnons may be far off.", "The remaining notes are on the crystal's structure and ground state.", "The magnetic order is undecided, since the lowest states are too close to rank with confidence."]}, "run_times": {"this_property": ["r²SCAN+U single point, 23 runs (spin-polarised): from 18 s (12 atoms, 280 k-points) to 50 s (24 atoms, 144 k-points) on 16 vCPUs (AMD EPYC), summing to 13 min.", "UppASD, classical Heisenberg Monte Carlo temperature scan with the model's ground state and spin waves (2 spins and 8 couplings per cell, supercells of some thousands of spins): 18 s on 16 vCPUs (AMD EPYC).", "Together these used 3.6 vCPU-hours."]}}